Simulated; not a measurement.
{"formula": "AgNiGaF6", "space_group": "P-31c", "property": "effective masses", "method": {"name": "r²SCAN+U without spin–orbit coupling or phonons, as the bare bands' conductivity masses, averaged over each edge's carriers at 300 K", "program": "The DFT code and BoltzTraP2 26.3.1"}, "notes": ["A carrier's mass is the harmonic mean over directions.", "The distance to the next band is the least at one k-point, among the states within 0.1 eV of the edge.", "A density-of-states mass is that of one band with both spins which would hold as many carriers.", "Spin–orbit coupling splits a degenerate valence top, and can make the holes' density-of-states mass lighter.", "The moments are held in their order, which a real crystal may have lost at 300 K. Another order, even of nearly the same energy, can halve or double a heavy mass.", "These masses can depend strongly on the U, and with the same U two codes differed by a quarter in one of our tests. Real carriers in such a crystal may hop as small polarons, which are left out.", "The remaining notes are on the crystal's structure and ground state.", "In our tests on five chlorides and bromides, the gap in r²SCAN with a U was up to 1.5 eV too narrow. We have tested no fluoride, whose gap may be several eV too narrow.", "r²SCAN+U can choose the wrong magnetic order, or give one to a crystal that really has none."], "caution": "Some of these results are doubtful; see the notes after them.", "structure": {"cell": {"a": 5.203, "c": 10.364}, "sites": [["Ag", "2b", 0, 0, 0], ["Ni", "2c", "1/3", "2/3", 0.25], ["Ga", "2d", "2/3", "1/3", 0.25], ["F", "12i", 0.0159, 0.3779, 0.6484]], "relaxed_in": "r²SCAN+U (U = 2.4 eV on Ni)", "starting_structure": "a calculated one from the Alexandria database"}, "values": {"electron_mass_mₑ": 0.52, "electron_masses_by_direction_mₑ": {"in the ab plane": 0.52, "along c": 0.53}, "electron_density_of_states_mass_mₑ": 0.35, "effective_density_of_conduction_states_at_300_K_per_cm3": 5.2e+18, "conduction_bottom_at": "Γ", "distance_to_the_next_conduction_band_of_its_spin_eV": 1.02, "distance_to_the_conduction_bottom_of_the_other_spin_eV": 0.06, "hole_mass_mₑ": 6.3, "hole_masses_by_direction_mₑ": {"in the ab plane": 7.7, "along c": 4.6}, "hole_density_of_states_mass_mₑ": 14, "effective_density_of_valence_states_at_300_K_per_cm3": 1.3e+21, "valence_top_at": "Γ", "distance_to_the_next_valence_band_of_its_spin_eV": 0.0, "distance_to_the_valence_top_of_the_other_spin_eV": 0.03}, "ground_state": {"method": "r²SCAN+U", "program": "dft", "energy_above_hull_meV_per_atom": 24, "magnetic_order": "ferromagnetic", "kind_of_order_is_decided_in_this_method": false}, "notes_on_the_results": {"notes": ["Two bands of one spin meet at the valence top.", "The remaining notes are on the crystal's structure and ground state.", "The magnetic order is undecided, since the lowest states are too close to rank with confidence."], "on_the_method": {"known_error": "We have no test on magnets or on bands as narrow as its holes', whose masses depend strongly on the functional and the U, and whose real carriers often hop as small polarons."}}, "run_times": {"this_property": ["r²SCAN+U single point with band energies, 5 runs (18 atoms, 196 k-points, spin-polarised): from 15 s (bands at 35 k-points) to 49 s (bands at 320 k-points) on 16 vCPUs (AMD EPYC), summing to 2.6 min.", "BoltzTraP2, band interpolation and Boltzmann transport (18 atoms, 10 bands, 442 irreducible k-points): 5 s on 4 vCPUs (AMD EPYC).", "Together these used 42 vCPU-minutes."]}}